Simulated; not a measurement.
{"formula": "Rb2CuMgCl5", "space_group": "Cmc2_1", "property": "Bader charges", "method": {"name": "r²SCAN+rVV10, with Bader's analysis of the density", "program": "our DFT code", "known_error": "In our tests on over 100 crystals, our DFT code's and VASP's mean charges of an element differed by 0.01 e in the median, and by about 0.3 e at most, in perchlorates, where our DFT code's match a calculation with all the electrons."}, "notes": ["Sites are numbered by element in the order of the structure's list, and are given only where an element's atoms differ by 0.05 e or more.", "A Bader charge is not an oxidation state: in a salt it's usually smaller, and in an alloy it also counts how the atoms share the space.", "Our own script averages the atoms' charges, and gives any maximum of the density on a bond between two like atoms of a non-metal or metalloid to those atoms.", "The remaining notes are on the crystal's structure and ground state.", "r²SCAN binds monovalent Cu in halides too weakly against divalent Cu and the metal, by 0.3 to 0.5 eV for each Cu atom in our tests against measurement. So it makes the real CuCl, CuBr and CuI unstable, and halides with less Cu too stable.", "r²SCAN+rVV10 puts Cu's and Ag's filled d levels too high, so such a compound's gap is typically 1 to 2 eV too narrow, and can close."], "values": {"mean_charges_e": {"Rb": 0.86, "Cu": 0.61, "Mg": 1.74, "Cl": -0.81}, "charges_of_unlike_sites_e": {"Cl1": -0.74, "Cl2": -0.87, "Cl3": -0.86, "Cl4": -0.85, "Cl5": -0.75}, "mean_basin_volumes_Å3": {"Rb": 26.4, "Cu": 16.4, "Mg": 5.7, "Cl": 31.6}}, "structure": {"cell": {"a": 3.898, "b": 18.761, "c": 12.812}, "sites": [["Rb", "4a", 0, 0.1168, 0], ["Rb", "4a", 0, 0.1292, 0.3825], ["Cu", "4a", 0, 0.4423, 0.2469], ["Mg", "4a", 0, 0.2075, 0.6769], ["Cl", "4a", 0, 0.0729, 0.6548], ["Cl", "4a", 0, 0.2887, 0.0475], ["Cl", "4a", 0, 0.3053, 0.3103], ["Cl", "4a", 0, 0.3362, 0.6896], ["Cl", "4a", 0, 0.4975, 0.3996]], "relaxed_in": "r²SCAN+rVV10", "starting_structure": "a calculated one from the Alexandria database"}, "ground_state": {"method": "r²SCAN+rVV10", "program": "our DFT code", "energy_above_hull_meV_per_atom": 43, "magnetic_order": "none"}, "run_times": {"this_property": ["Our DFT code, r²SCAN+rVV10 single point with Bader charges (18 atoms, 80 k-points): 16 s on 16 vCPUs (Intel Xeon)."]}}